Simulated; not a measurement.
{"formula": "Ag3Au2Bi2", "space_group": "C2/m", "property": "relaxed structure and formation energy", "method": {"name": "r²SCAN", "program": "dft", "known_error": "On compounds other than oxides and halides in our tests, it missed measured formation enthalpies by 0.06 eV per atom and volumes by 1.6% on average. Its competing phases and elements may have used any of our builds. Put on one zero, their energies agreed within 0.13 meV per atom in nine of ten, but about one magnetic run in fifty ended in another state."}, "notes": ["A learned potential took the relaxation's first steps, and DFT finished it. No distortion of lower symmetry was looked for, except any that an order of spins or orbitals brings, so the crystal may be unstable against one.", "The values with spin–orbit coupling rest on a further run, with no atom moved. All the others leave it out. In our tests on four compounds of Pb, formation energies lay 0.12 eV per atom below measured enthalpies on average without the coupling, and 0.03 below with it.", "The hull is built from a list of measured and predicted phases of these elements, in the same method. Most of those were relaxed by a learned potential and then loosely by DFT, which in a few left the potential's cell as it was.", "In our tests the cohesive energies of 22 transition metals missed by 0.4 eV per atom on average, and a compound carries its elements' errors in proportion.", "Without spin–orbit coupling, which lowers free atoms of Tl, Pb, Bi and Po, the cohesive energy is too high.", "The states at the Fermi level are averaged over about 0.1 eV.", "A label such as Ag1 counts that element's sites, in the structure's order.", "The formation energy is relative to fcc Ag, fcc Au and rhombohedral Bi.", "Our list of phases has no other structure of this formula, so none was compared."], "values": {"formation_energy_eV_per_atom": 0.056, "energy_above_hull_meV_per_atom": 107, "cohesive_energy_eV_per_atom": 2.8, "band_gap_eV": 0.0, "states_at_fermi_level_per_eV_per_atom": 0.32, "unenhanced_sommerfeld_coefficient_mJ_per_K2_per_mol_of_atoms": 0.75, "density_g_per_cm3": 12.49, "volume_Å3_per_atom": 21.56, "magnetic_order": "none", "formation_energy_with_spin_orbit_eV_per_atom": 0.08, "band_gap_with_spin_orbit_eV": 0.0, "states_at_fermi_level_with_spin_orbit_per_eV_per_atom": 0.31, "dimensions_of_bonding": 3, "is_polar": false, "nearest_neighbours_Å": {"Ag–Au": 2.81, "Au–Bi": 3.0}, "neighbours": {"Ag1": "4 Au at 2.81 Å, 2 Ag at 2.91 Å and 4 Bi at 3.32 Å", "Ag2": "3 Au (1 at 2.83 and 2 at 2.86 Å), 4 Ag (2 at 2.91 and 2 at 3.40 Å) and 5 Bi (2 at 3.14, 2 at 3.25 and 1 at 3.42 Å) [distorted cuboctahedron]", "Au": "5 Ag (2 at 2.81, 1 at 2.83 and 2 at 2.86 Å) and 4 Bi (2 at 3.00, 1 at 3.07 and 1 at 3.18 Å)", "Bi": "4 Au (2 at 3.00, 1 at 3.07 and 1 at 3.18 Å) and 7 Ag at 3.14 to 3.42 Å"}, "shortest_distances_of_other_pairs_Å": {"Au–Au": 3.65, "Bi–Bi": 3.73}, "lowest_mixture_of_other_formulas": [{"formula": "Ag4Au3", "space_group": "Immm", "share_of_atoms": 0.6, "formation_energy_eV_per_atom": -0.074, "structure_is_from": "Alexandria"}, {"formula": "Bi", "share_of_atoms": 0.286}, {"formula": "Ag3Au", "space_group": "Pm-3m", "share_of_atoms": 0.114, "formation_energy_eV_per_atom": -0.059, "structure_is_from": "the Materials Project"}], "energy_above_that_mixture_meV_per_atom": 107}, "structure": {"cell": {"a": 10.499, "b": 4.279, "c": 7.168, "beta": 110.38}, "sites": [["Ag", "2a", 0, 0, 0], ["Ag", "4i", 0.1156, 0, 0.4322], ["Au", "4i", 0.3354, 0, 0.7987], ["Bi", "4i", 0.3723, 0, 0.2422]], "relaxed_in": "r²SCAN", "before_relaxation": {"source": "a calculated one from the Alexandria database", "space_group": "C2/m", "cell": {"a": 10.431, "b": 4.411, "c": 7.228, "beta": 111.24}, "sites": [["Ag", "2a", 0, 0, 0], ["Ag", "4i", 0.1168, 0, 0.4334], ["Au", "4i", 0.3421, 0, 0.8021], ["Bi", "4i", 0.3661, 0, 0.2422]]}}, "notes_on_the_results": {"notes": ["No lower state came from starting with parallel spins."]}, "run_times": {"relaxation_and_ground_state": ["The learned potential PET-MAD, first guess at the structure, which DFT may not use (7 atoms): 18 s on 4 vCPUs (AMD EPYC).", "r²SCAN single point, 5 runs (7 atoms): from 13 s (72 k-points, spin-polarised) to 31 s (576 k-points) on 4 vCPUs (AMD EPYC), summing to 1.7 min.", "r²SCAN relaxation, 2 runs (7 atoms, 5 steps): 11 s (240 k-points) and 15 s (576 k-points) on 16 vCPUs (AMD EPYC).", "r²SCAN single point with band energies (7 atoms, 288 k-points, bands at 424 k-points): 14 s on 16 vCPUs (AMD EPYC).", "r²SCAN single point with density of states (7 atoms, 135 k-points, 1,080-point k-mesh for the density of states): 11 s on 16 vCPUs (AMD EPYC).", "r²SCAN+SOC single point with density of states (7 atoms, 135 k-points, 1,080-point k-mesh for the density of states): 35 s on 16 vCPUs (AMD EPYC).", "Together these used 31 vCPU-minutes."]}}